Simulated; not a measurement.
{"formula": "Ni6SnGe", "space_group": "P4/mmm", "property": "orbital make-up of the electronic states", "method": {"name": "r²SCAN, with Löwdin's projections of the states", "program": "our DFT code", "known_error": "In our tests on 61 crystals, our DFT code and VASP agreed within 0.05 eV on a centre and 1 point on a share nine times in ten, but another choice of orbitals often changes a share by 10 to 60% of itself, and typically moves a centre by 0.1 eV, or by 0.3 for an early metal's d and 0.7 for a metal's p."}, "notes": ["Our DFT code projects the states on free atoms' orbitals, made orthogonal by Löwdin's method, and our own script averages over energy, so counts and shares are approximate.", "A shell's centre is the mean energy of the middle 80% of its filled states, over all its element's atoms, and its marks are the means around their 10% and 90% points. Its count includes its share of the bonds, so a formally empty shell has one too.", "Energies are from the Fermi level, and states are counted down to −12 eV, or −17 for Sn 5s, Sn 5p, Ge 4s and Ge 4p. A shell may have gaps between its marks, so its centre is a mean and needn't be a level. Weight in a distant band can pull a mark far out, and the centre too.", "Densities of states are of both spins, and are converged to about 5%, except beside narrow peaks and in dips. Those at the Fermi level are averaged over about 0.1 eV, so beside a steep edge they take in its tail.", "The rest of the states lies in shells that aren't named, such as most elements' outer s, or in no orbital, as between the atoms. Most metals' empty p shells aren't projected on, so their neighbours' counts and shares take in part of that weight.", "These states are calculated without spin–orbit coupling, which would split Sn 5p."], "caution": "The crystal's structure or ground state is in some doubt; see the notes after the results.", "values": {"filled_shells": {"Ni 3d": {"electrons_per_atom": 8.9, "centre_eV": -1.88, "lower_mark_eV": -3.7, "upper_mark_eV": -0.6}, "Sn 5s": {"electrons_per_atom": 1.5, "centre_eV": -8.6, "lower_mark_eV": -10.8, "upper_mark_eV": -2.9}, "Sn 5p": {"electrons_per_atom": 2.9, "centre_eV": -4.66, "lower_mark_eV": -7.5, "upper_mark_eV": -2.2}, "Ge 4s": {"electrons_per_atom": 1.5, "centre_eV": -9.75, "lower_mark_eV": -11.7, "upper_mark_eV": -3.4}, "Ge 4p": {"electrons_per_atom": 3.0, "centre_eV": -4.89, "lower_mark_eV": -7.1, "upper_mark_eV": -2.4}}, "states_at_the_fermi_level_per_eV_per_atom": 0.49, "mean_states_per_eV_per_atom_in_ranges_from_the_fermi_level": {"−1.5 to 0 eV": 2.15, "−0.3 to 0 eV": 0.91, "0 to 0.3 eV": 0.28, "0 to 1.5 eV": 0.44}, "shares_at_the_fermi_level_percent": {"Ni 3d": 95, "Sn 5p": 2, "Ge 4p": 2, "the rest": 1}, "states_at_the_fermi_level_per_eV_per_atom_of_its_element": {"Ni 3d": 0.62, "Sn 5s": 0.009, "Sn 5p": 0.061, "Ge 4s": 0.001, "Ge 4p": 0.06}}, "structure": {"cell": {"a": 3.621, "c": 7.19}, "sites": [["Ni", "1a", 0, 0, 0], ["Ni", "1b", 0, 0, 0.5], ["Ni", "4i", 0, 0.5, 0.2636], ["Sn", "1c", 0.5, 0.5, 0], ["Ge", "1d", 0.5, 0.5, 0.5]], "relaxed_in": "r²SCAN", "starting_structure": "a calculated one from the Alexandria database"}, "ground_state": {"method": "r²SCAN", "program": "our DFT code", "energy_above_hull_meV_per_atom": 9, "magnetic_order": "ferromagnetic", "kind_of_order_is_decided_in_this_method": false}, "notes_on_the_results": {"notes": ["Within 1.5 eV of the Fermi level the density of states, per eV and atom and averaged over about 0.1 eV, is highest (3.78) at −1.25 eV. It stays above half of that from −1.53 to −0.68 eV, which reaches beyond those 1.5 eV. Within 1.5 eV of the Fermi level it is lowest (0.23) at +0.20 eV.", "The remaining notes are on the crystal's structure and ground state.", "The magnetic order is undecided, since the lowest states are too close to rank with confidence. DFT often gives a metal weak moments that the real one lacks, so this one's may not be real."]}, "run_times": {"this_property": ["Our DFT code, r²SCAN single point with density of states (8 atoms, 500 k-points, 2,916-point k-mesh for the density of states, spin-polarised): 37 s on 16 vCPUs (AMD EPYC)."]}}